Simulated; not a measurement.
{"series": "Ions by the loss of Cl from SiF2ClX, in the gas", "what_changes": "the ligand X", "about": "These values are gathered from the members' own records, and the series may have further members that aren't given here. A pair of members is compared in the methods that have both. The methods disagree on it if two put it in opposite orders, each by more than any stated margin, and it's otherwise too close to tell if one is within that margin. Signs are counted likewise. A percentage is null where the mean size is within the margin. Agreement between methods doesn't show that they're right.", "quantities": [{"quantity": "the threshold at 0 K of dissociative attachment, with the electron on what is lost, in eV", "methods_and_checks": ["A threshold is the least energy that an electron has to bring for the parts at rest, with no barrier or resonance calculated, and a negative one means that the step gives out energy. Single points in PySCF, in a triple-zeta basis with diffuse functions (quadruple zeta for CCSD(T)), on ωB97X-D3(BJ) structures, with a shared spin–orbit shift and, unless the value is vertical, zero-point energy. A member may never have been made. Each ion has the lowest form that any start reached. Other isomers weren't searched for, and may lie lower. Thresholds of attachment aren't checked against measurements."], "members": [{"member": "e⁻ + SiHF2Cl → SiHF2 + Cl⁻ (X = H)", "ωB97M-V": 1.48, "PBE0-D3(BJ)": 1.37, "r²SCAN-D4": 1.34, "B2GP-PLYP-D3(BJ)": 1.42, "CCSD(T)": 1.5}, {"member": "e⁻ + SiF2ClBr → SiF2Br + Cl⁻ (X = Br)", "ωB97M-V": 1.34, "PBE0-D3(BJ)": 1.22, "r²SCAN-D4": 1.17, "B2GP-PLYP-D3(BJ)": 1.27, "CCSD(T)": 1.35}, {"member": "e⁻ + SiF2ClI → SiF2I + Cl⁻ (X = I)", "ωB97M-V": 1.25, "PBE0-D3(BJ)": 1.14, "r²SCAN-D4": 1.09, "B2GP-PLYP-D3(BJ)": 1.18, "CCSD(T)": 1.26}], "agreement": {"margin": 0.05, "all methods": {"on_each_member's_sign": {"agree": 3, "disagree": 0}, "on_each_pair's_order": {"agree": 3, "disagree": 0}}, "PBE0-D3(BJ) against ωB97M-V": {"on_each_member's_sign": {"agree": 3, "disagree": 0}, "on_each_pair's_order": {"agree": 3, "disagree": 0}, "mean_difference": -0.113, "mean_absolute_difference_as_percent_of_the_mean_size": 8.4, "mean_absolute_difference_in_changes_between_members_as_percent_of_their_mean_size": 4.3}, "r²SCAN-D4 against ωB97M-V": {"on_each_member's_sign": {"agree": 3, "disagree": 0}, "on_each_pair's_order": {"agree": 3, "disagree": 0}, "mean_difference": -0.157, "mean_absolute_difference_as_percent_of_the_mean_size": 11.5, "mean_absolute_difference_in_changes_between_members_as_percent_of_their_mean_size": 13.0}, "B2GP-PLYP-D3(BJ) against ωB97M-V": {"on_each_member's_sign": {"agree": 3, "disagree": 0}, "on_each_pair's_order": {"agree": 3, "disagree": 0}, "mean_difference": -0.0667, "mean_absolute_difference_as_percent_of_the_mean_size": 4.9, "mean_absolute_difference_in_changes_between_members_as_percent_of_their_mean_size": 4.3}, "CCSD(T) against ωB97M-V": {"on_each_member's_sign": {"agree": 3, "disagree": 0}, "on_each_pair's_order": {"agree": 3, "disagree": 0}, "mean_difference": 0.0133, "mean_absolute_difference_as_percent_of_the_mean_size": 1.0, "mean_absolute_difference_in_changes_between_members_as_percent_of_their_mean_size": 4.3}}}, {"quantity": "the threshold at 0 K of dissociative ionisation, in eV", "methods_and_checks": ["A threshold is the least energy that an electron has to bring for the parts at rest, with no barrier or resonance calculated, and a negative one means that the step gives out energy. Single points in PySCF, in a triple-zeta basis with diffuse functions (quadruple zeta for CCSD(T)), on ωB97X-D3(BJ) structures, with a shared spin–orbit shift and, unless the value is vertical, zero-point energy. A member may never have been made. Each ion has the lowest form that any start reached. Other isomers weren't searched for, and may lie lower. The check that follows covers only the members that are marked as within it. On 16 measured thresholds of dissociative ionisation (of halomethanes, three hydrides and three carbonyls), ωB97M-V is off by a mean of 0.25 eV (2.1%), which passes the limit of 3% that was set beforehand, as do its trends."], "members": [{"member": "e⁻ + SiHF2Cl → SiHF2⁺ + Cl + 2 e⁻ (X = H)", "ωB97M-V": 13.33, "PBE0-D3(BJ)": 13.4, "r²SCAN-D4": 13.45, "B2GP-PLYP-D3(BJ)": 13.28, "CCSD(T)": 13.37}, {"member": "e⁻ + SiF2ClBr → SiF2Br⁺ + Cl + 2 e⁻ (X = Br)", "ωB97M-V": 13.22, "PBE0-D3(BJ)": 13.24, "r²SCAN-D4": 13.27, "B2GP-PLYP-D3(BJ)": 13.14, "CCSD(T)": 13.23}, {"member": "e⁻ + SiF2ClI → SiF2I⁺ + Cl + 2 e⁻ (X = I)", "ωB97M-V": 12.89, "PBE0-D3(BJ)": 12.89, "r²SCAN-D4": 12.92, "B2GP-PLYP-D3(BJ)": 12.78, "CCSD(T)": 12.86}], "agreement": {"margin": 0.05, "all methods": {"on_each_member's_sign": {"agree": 3, "disagree": 0}, "on_each_pair's_order": {"agree": 3, "disagree": 0}}, "PBE0-D3(BJ) against ωB97M-V": {"on_each_member's_sign": {"agree": 3, "disagree": 0}, "on_each_pair's_order": {"agree": 3, "disagree": 0}, "mean_difference": 0.03, "mean_absolute_difference_as_percent_of_the_mean_size": 0.2, "mean_absolute_difference_in_changes_between_members_as_percent_of_their_mean_size": 15.9}, "r²SCAN-D4 against ωB97M-V": {"on_each_member's_sign": {"agree": 3, "disagree": 0}, "on_each_pair's_order": {"agree": 3, "disagree": 0}, "mean_difference": 0.0667, "mean_absolute_difference_as_percent_of_the_mean_size": 0.5, "mean_absolute_difference_in_changes_between_members_as_percent_of_their_mean_size": 20.5}, "B2GP-PLYP-D3(BJ) against ωB97M-V": {"on_each_member's_sign": {"agree": 3, "disagree": 0}, "on_each_pair's_order": {"agree": 3, "disagree": 0}, "mean_difference": -0.08, "mean_absolute_difference_as_percent_of_the_mean_size": 0.6, "mean_absolute_difference_in_changes_between_members_as_percent_of_their_mean_size": 13.6}, "CCSD(T) against ωB97M-V": {"on_each_member's_sign": {"agree": 3, "disagree": 0}, "on_each_pair's_order": {"agree": 3, "disagree": 0}, "mean_difference": 0.00667, "mean_absolute_difference_as_percent_of_the_mean_size": 0.2, "mean_absolute_difference_in_changes_between_members_as_percent_of_their_mean_size": 15.9}}}, {"quantity": "the threshold at 0 K of dissociative attachment, with the electron on what remains, in eV", "methods_and_checks": ["A threshold is the least energy that an electron has to bring for the parts at rest, with no barrier or resonance calculated, and a negative one means that the step gives out energy. Single points in PySCF, in a triple-zeta basis with diffuse functions (quadruple zeta for CCSD(T)), on ωB97X-D3(BJ) structures, with a shared spin–orbit shift and, unless the value is vertical, zero-point energy. A member may never have been made. Each ion has the lowest form that any start reached. Other isomers weren't searched for, and may lie lower. Thresholds of attachment aren't checked against measurements."], "members": [{"member": "e⁻ + SiHF2Cl → SiHF2⁻ + Cl (X = H)", "ωB97M-V": 3.25, "PBE0-D3(BJ)": 3.28, "r²SCAN-D4": 3.39, "B2GP-PLYP-D3(BJ)": 3.32, "CCSD(T)": 3.31}, {"member": "e⁻ + SiF2ClBr → SiF2Br⁻ + Cl (X = Br)", "ωB97M-V": 2.04, "PBE0-D3(BJ)": 2.1, "r²SCAN-D4": 2.22, "B2GP-PLYP-D3(BJ)": 2.1, "CCSD(T)": 2.12}, {"member": "e⁻ + SiF2ClI → SiF2I⁻ + Cl (X = I)", "ωB97M-V": 1.83, "PBE0-D3(BJ)": 1.9, "r²SCAN-D4": 2.0, "B2GP-PLYP-D3(BJ)": 1.9, "CCSD(T)": 1.91}], "agreement": {"margin": 0.05, "all methods": {"on_each_member's_sign": {"agree": 3, "disagree": 0}, "on_each_pair's_order": {"agree": 3, "disagree": 0}}, "PBE0-D3(BJ) against ωB97M-V": {"on_each_member's_sign": {"agree": 3, "disagree": 0}, "on_each_pair's_order": {"agree": 3, "disagree": 0}, "mean_difference": 0.0533, "mean_absolute_difference_as_percent_of_the_mean_size": 2.2, "mean_absolute_difference_in_changes_between_members_as_percent_of_their_mean_size": 2.8}, "r²SCAN-D4 against ωB97M-V": {"on_each_member's_sign": {"agree": 3, "disagree": 0}, "on_each_pair's_order": {"agree": 3, "disagree": 0}, "mean_difference": 0.163, "mean_absolute_difference_as_percent_of_the_mean_size": 6.9, "mean_absolute_difference_in_changes_between_members_as_percent_of_their_mean_size": 2.8}, "B2GP-PLYP-D3(BJ) against ωB97M-V": {"on_each_member's_sign": {"agree": 3, "disagree": 0}, "on_each_pair's_order": {"agree": 3, "disagree": 0}, "mean_difference": 0.0667, "mean_absolute_difference_as_percent_of_the_mean_size": 2.8, "mean_absolute_difference_in_changes_between_members_as_percent_of_their_mean_size": 0.7}, "CCSD(T) against ωB97M-V": {"on_each_member's_sign": {"agree": 3, "disagree": 0}, "on_each_pair's_order": {"agree": 3, "disagree": 0}, "mean_difference": 0.0733, "mean_absolute_difference_as_percent_of_the_mean_size": 3.1, "mean_absolute_difference_in_changes_between_members_as_percent_of_their_mean_size": 1.4}}}]}